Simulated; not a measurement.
{"formula": "CdCl2", "space_group": "R-3m", "property": "the electronic and static permittivities, Born charges and optical vibrations at Γ", "method": {"name": "the dielectric response, starting from the crystal as relaxed in revPBE+D3", "program": "our DFT code", "run_in": "revPBE+D3", "as_run": ["Our DFT code calculated the response to a field and the vibrations at Γ by perturbation theory in revPBE+D3, for the relaxed crystal."], "by_quantity": ["birefringence: revPBE+D3, of the electrons alone, at long wavelengths; in size", "refractive index: revPBE+D3, of the electrons alone, at long wavelengths"], "in_general": "Perturbation theory gives the electronic permittivity and, except in most magnets, the Born charges. Where it can't take the ground state's functional, another stands in. Harmonic vibrations give the ions' part. Against measurements, r²SCAN's electronic permittivity was typically 5% off (HSE06's 2%), at worst 31% high or 66% low, and the top frequency 3%. Across 120 crystals, r²SCAN's static permittivity was typically 4% off below 20, and 21% above. Our DFT code gives the electrons' response and force constants. A repeat uses VASP. Our own scripts take slopes where runs give only forces or Berry phases, impose symmetry and sum rules, find the modes, and apply Gonze and Lee's formulas."}, "notes": ["Our DFT code calculated the response to a field and the vibrations at Γ by perturbation theory in revPBE+D3, for the relaxed crystal."], "structure": {"cell": {"a": 3.854, "c": 17.342}, "sites": [["Cd", "3a", 0, 0, 0], ["Cl", "6c", 0, 0, 0.2497]], "relaxed_in": "revPBE+D3", "starting_structure": "a measured one from the Crystallography Open Database"}, "values": {"electronic_permittivity": 3.46, "static_permittivity": 7.1, "refractive_index": 1.861, "birefringence": 0.159, "lowest_optical_vibration_at_Γ_in_cm⁻¹": 127, "highest_vibration_at_Γ_without_the_longitudinal_shift_in_cm⁻¹": 227, "highest_vibration_at_Γ_with_the_longitudinal_shift_in_cm⁻¹": 230}, "notes_on_the_results": {"notes": ["Electronic permittivity ε∞, with the ions held: 3.66 in the plane of a and b and 3.07 along c, with a mean of 3.46. Well below the gap and above the vibrations, the mean gives a refractive index of 1.861, and the birefringence is 0.159, with the lower index for a field along c.", "Born charges in e, as means over directions: Cd +2.31 (principal values +1.62, +2.65 and +2.65), Cl −1.15 (principal values −1.33, −1.33 and −0.81).", "Static permittivity, with the ions free and the cell held: 8.63 in the plane of a and b and 4.07 along c, with a mean of 7.11. Of the 3.65 that the ions add to the mean, 3.32 comes from the vibration at 147 cm⁻¹ (kinetic energy 61% Cl and 39% Cd) and 0.33 from that at 200 cm⁻¹ (61% Cl and 39% Cd). The polar vibrations' mean frequency, weighted by what each adds and taken over inverse squares, is 150 cm⁻¹.", "Optical vibrations at Γ, without the longitudinal shift, in cm⁻¹: 127 (×2), 147* (×2), 200*, 227. Those marked * are infrared-active. The lowest one's kinetic energy is 100% Cl, and the highest one's 100% Cl. With the field that a long polar wave brings, the highest frequency in any direction is 230 cm⁻¹, and that vibration's kinetic energy is 61% Cl and 39% Cd."]}, "run_times": {"this_calculation": ["Our DFT code, revPBE+D3 DFPT Γ-point phonons, permittivity and Born charges with their ground state (3 atoms, 196 k-points, 256-point k-mesh for the field's response in a reduced basis): 86 s on 4 vCPUs (AMD EPYC)."]}}